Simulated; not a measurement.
{"formula": "V4NiGeC2", "space_group": "P-6m2", "property": "Bader charges", "method": {"name": "r²SCAN, with Bader's analysis of the density", "program": "our DFT code", "known_error": "In our tests on over 100 crystals, our DFT code's and VASP's mean charges of an element differed by 0.01 e in the median, and by about 0.3 e at most, in perchlorates, where our DFT code's match a calculation with all the electrons."}, "notes": ["A Bader charge is not an oxidation state: in a salt it's usually smaller, and in an alloy it also counts how the atoms share the space.", "Our own script averages the atoms' charges, and gives any maximum of the density on a bond between two like atoms of a non-metal or metalloid to those atoms.", "Electrons between the atoms, as in an electride, count as an atom's unless the density has a maximum there."], "values": {"mean_charges_e": {"V": 1.27, "Ni": -0.78, "Ge": -0.77, "C": -1.76}, "mean_basin_volumes_Å3": {"V": 9.0, "Ni": 15.6, "Ge": 17.7, "C": 10.4}}, "structure": {"cell": {"a": 2.917, "c": 12.214}, "sites": [["V", "2g", 0, 0, 0.3362], ["V", "2h", "1/3", "2/3", 0.1557], ["Ni", "1a", 0, 0, 0], ["Ge", "1d", "1/3", "2/3", 0.5], ["C", "2i", "2/3", "1/3", 0.2447]], "relaxed_in": "r²SCAN", "starting_structure": "a calculated one from the Open Quantum Materials Database"}, "ground_state": {"method": "r²SCAN", "program": "our DFT code", "energy_above_hull_meV_per_atom": 108, "magnetic_order": "none"}, "run_times": {"this_property": ["Our DFT code, r²SCAN single point with Bader charges (8 atoms, 1,156 k-points): 37 s on 4 vCPUs (AMD EPYC)."]}}